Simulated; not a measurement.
{"formula": "BaCuScTe3", "space_group": "P2_1/m", "property": "band gap", "method": {"name": "HSE06, without phonons or spin–orbit coupling, but for the values that name the coupling", "program": "dft", "known_error": "In our tests on 80 compounds of Cu or Ag, HSE06 missed the measured gap by 0.35 eV on average, and was usually too narrow."}, "notes": ["The change that spin–orbit coupling makes to the gap is from HSE06 made self-consistent with it."], "caution": "The crystal's structure or ground state is in some doubt; see the notes after the results.", "structure": {"cell": {"a": 9.044, "b": 4.304, "c": 9.706, "beta": 106.3}, "sites": [["Ba", "2e", 0.3017, 0.25, 0.248], ["Cu", "2e", 0.4276, 0.25, 0.9193], ["Sc", "2e", 0.8244, 0.25, 0.3457], ["Te", "2e", 0.3888, 0.25, 0.6352], ["Te", "2e", 0.7284, 0.25, 0.0362], ["Te", "2e", 0.9548, 0.25, 0.6603]], "relaxed_in": "r²SCAN+rVV10", "starting_structure": "a calculated one from the Open Quantum Materials Database"}, "values": {"band_gap_eV": 0.8, "gap_type": "direct", "valence_top_at": "Γ", "conduction_bottom_at": "Γ", "least_direct_gap_eV": 0.8, "band_gap_with_spin_orbit_eV": 0.64, "least_direct_gap_with_spin_orbit_eV": 0.64}, "ground_state": {"method": "r²SCAN+rVV10", "program": "dft", "energy_above_hull_meV_per_atom": 19, "band_gap_eV": 0.33, "band_gap_with_spin_orbit_eV": 0.23, "magnetic_order": "none"}, "notes_on_the_results": {"notes": ["The coupling changes the ground state's gap by at most a third, and on average narrows its direct gaps by under a third of the least one, so the bands are taken not to be inverted by it.", "The remaining notes are on the crystal's structure and ground state.", "The crystal's relaxation moved far from the starting structure.", "The crystal lies 19 meV per atom above another structure of this formula, one from OQMD in space group Cmcm."]}, "run_times": {"this_property": ["HSE06 single point with band energies, 3 runs (12 atoms): from 25 s (12 k-points, bands at 5 k-points) to 69 s (30 k-points, bands at 4 k-points) on 16 vCPUs (Intel Xeon), summing to 2.5 min.", "HSE06 single point, 3 runs (12 atoms): from 19 s (12 k-points) to 36 s (30 k-points) on 16 vCPUs (Intel Xeon), summing to 88 s.", "HSE06+SOC single point with band energies, 2 runs (12 atoms, 30 k-points): 3.0 min (bands at 1 k-point) and 4.2 min (bands at 6 k-points) on 32 vCPUs (Intel Xeon).", "Together these used 4.9 vCPU-hours."]}}